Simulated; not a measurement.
{"formula": "V5Te8", "space_group": "C2/m", "property": "surface energy and work function", "of": {"face": "(1 1 -1)", "termination": "2 Te, with V2Te2 at 0.46 Å beneath it as cut"}, "method": {"name": "r²SCAN+rVV10 on a slab", "program": "dft", "known_error": "In our r²SCAN tests on four faces of Fe and Ni, work functions were 0.25 to 1.0 eV too low, and Fe's mean surface energy matched measurement; other magnets' are untested."}, "notes": ["The slab was started in the crystal's magnetic order, and no other was tried at the face.", "The surface stress is rough: in our test on one face of a metal, it went from 0.8 to 1.9 N/m with the mesh and the thickness.", "The moments are sizes, for each element's outermost atoms, however deep those lie. Each is within a sphere whose radius is about 0.4 of its atom's shortest bond, so a change in that bond at the face changes the value by that alone.", "The cut breaks 7.3 V–Te (2.79 to 2.84 Å) bonds per nm², for the two new faces together.", "The slab is bare and stoichiometric. A learned potential (PET-OMat) chose its cut and starting positions, from which r²SCAN+rVV10 relaxed it. A reconstruction may have been missed, and no other thickness was tried.", "The values leave out spin–orbit coupling.", "The remaining notes are on the crystal's structure and ground state.", "r²SCAN+rVV10 can give a metal moments that are too large, or that the real one lacks, and can choose the wrong order.", "r²SCAN's large moments on V made several metals' volumes over 5% too large in our tests."], "caution": "The crystal's structure or ground state is in some doubt; see the notes after the results.", "structure": {"cell": {"a": 12.463, "b": 7.867, "c": 8.974, "beta": 132.85}, "sites": [["V", "2a", 0, 0, 0], ["V", "4h", 0, 0.2853, 0.5], ["V", "4i", 0.2846, 0, 0.0478], ["Te", "4i", 0.0138, 0, 0.3199], ["Te", "4i", 0.4281, 0, 0.6533], ["Te", "8j", 0.2074, 0.2518, 0.1662]], "relaxed_in": "r²SCAN+rVV10", "starting_structure": "a calculated one from the Materials Project", "slab": {"atoms": 26, "thickness_A": 11.8, "surface_cell": {"a": 7.37, "b": 7.67, "gamma": 105.1}}}, "values": {"surface_energy_J_per_m2": 0.51, "work_function_eV": 5.06, "tensile_surface_stress_averaged_over_directions_N_per_m": 0.6, "outer_atoms_move_out_from_slab_middle_A": {"Te": {"least": 0.04, "greatest": 0.15}}, "moment_within_spheres_of_topmost_atoms_μB": {"V": 1.68}, "their_moment_within_spheres_in_the_crystal_μB": {"V": 1.93}}, "ground_state": {"method": "r²SCAN+rVV10", "program": "dft", "energy_above_hull_meV_per_atom": 17, "magnetic_order": "ferromagnetic"}, "notes_on_the_results": {"notes": ["The remaining notes are on the crystal's structure and ground state.", "Learned potentials relaxed some other structures of this formula and put them higher, and DFT didn't calculate them, so one may still be lower."]}, "run_times": {"this_property": ["The learned potential PET-OMat, first guess at the structure, which DFT may not use (13 atoms): 11 s on 4 vCPUs (AMD EPYC).", "The learned potential PET-OMat, screening and relaxations of candidate slabs, 3 runs (at most 96 atoms): from 57 s (1 face) to 4.4 min (13 faces) on 16 vCPUs, summing to 8.1 min.", "r²SCAN+rVV10 relaxation in a fixed cell, 6 runs (spin-polarised, cell with vacuum): from 1.7 min (26 atoms, 25 k-points, 5 steps) to 8.0 min (52 atoms, 15 k-points, 8 steps) on 16 vCPUs (AMD EPYC), summing to 19 min.", "r²SCAN+rVV10 single point, 10 runs (spin-polarised): from 58 s (13 atoms, 640 k-points) to 4.4 min (52 atoms, 32 k-points, cell with vacuum) on 16 vCPUs (AMD EPYC), summing to 19 min.", "Together these used 12 vCPU-hours.", "These runs were for 6 cuts of its faces together."]}}